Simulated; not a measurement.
{"formula": "Ba2CaUO6", "space_group": "P2_1/c", "property": "Bader charges", "method": {"name": "r²SCAN, with Bader's analysis of the density", "program": "our DFT code", "known_error": "In our tests on over 100 crystals, our DFT code's and VASP's mean charges of an element differed by 0.01 e in the median, and by about 0.3 e at most, in perchlorates, where our DFT code's match a calculation with all the electrons."}, "notes": ["A Bader charge is not an oxidation state: in a salt it's usually smaller, and in an alloy it also counts how the atoms share the space.", "Our own script averages the atoms' charges, and gives any maximum of the density on a bond between two like atoms of a non-metal or metalloid to those atoms.", "The values leave out spin–orbit coupling.", "The remaining notes are on the crystal's structure and ground state.", "Where empty 5f levels set the gap, that in r²SCAN can be far narrower than a hybrid functional's, and we haven't tested it against measurement.", "With spin–orbit coupling a gap in r²SCAN is usually too narrow, so it needn't be nearer the real one than the gap without."], "values": {"mean_charges_e": {"Ba": 1.59, "Ca": 1.58, "U": 2.92, "O": -1.28}, "mean_basin_volumes_Å3": {"Ba": 24.0, "Ca": 11.4, "U": 13.8, "O": 15.1}}, "structure": {"cell": {"a": 6.17, "b": 6.131, "c": 10.623, "beta": 125.37}, "sites": [["Ba", "4e", 0.2552, 0.0179, 0.7496], ["Ca", "2a", 0, 0, 0], ["U", "2d", 0.5, 0, 0.5], ["O", "4e", 0.1937, 0.012, 0.2649], ["O", "4e", 0.2792, 0.7141, 0.0367], ["O", "4e", 0.3271, 0.2402, 0.0396]], "relaxed_in": "r²SCAN", "starting_structure": "a calculated one from the Materials Project"}, "ground_state": {"method": "r²SCAN", "program": "our DFT code", "energy_above_hull_meV_per_atom": 0, "magnetic_order": "none"}, "run_times": {"this_property": ["Our DFT code, r²SCAN single point with Bader charges (20 atoms, 108 k-points): 14 s on 16 vCPUs (AMD EPYC)."]}}